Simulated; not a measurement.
{"formula": "MgInF5", "space_group": "C2/c", "property": "lattice thermal conductivity", "of": {"temperature_K": 600}, "method": {"name": "the phonons' Boltzmann equation with three-phonon, four-phonon and isotope scattering, and wave-like tunnelling between branches, on forces from r²SCAN", "program": "The DFT code, phono3py 4.13 and FourPhonon 1.3, with our own scripts for the force constants", "known_error": "In our tests near 300 K, some in PBEsol, crystals that were too anharmonic for this method or had imaginary modes came out at 0.3 to 4 times the measured value."}, "notes": ["The crystal is taken as perfectly ordered, and any mixing of its elements on one kind of site, as in a solid solution, would usually lower the conductivity, and greatly if their masses differ widely.", "An element's sites are numbered in the order in which the structure lists them.", "Wavevectors q are in the reciprocal axes of the conventional cell.", "The remaining notes are on the crystal's structure and ground state.", "The gap of a halide in r²SCAN is typically 25 to 35% too narrow, by our tests."], "caution": "Some of these results are doubtful; see the notes after them.", "values": {"conductivity_W_per_m_K": null}, "structure": {"cell": {"a": 8.659, "b": 6.379, "c": 7.274, "beta": 114.39}, "sites": [["Mg", "4a", 0, 0, 0], ["In", "4e", 0, 0.4472, 0.25], ["F", "4e", 0, 0.1085, 0.25], ["F", "8f", 0.0168, 0.3102, 0.9618], ["F", "8f", 0.2452, 0.0404, 0.6316]], "relaxed_in": "r²SCAN", "starting_structure": "a calculated one from the Alexandria database"}, "ground_state": {"method": "r²SCAN", "program": "dft", "energy_above_hull_meV_per_atom": 21, "magnetic_order": "none"}, "notes_on_the_results": {"notes": ["The conductivity isn't settled, since at 600 K the calculated widths of its phonons are on average 11.0% of their frequencies, and we trust this perturbation theory only up to 8%. Without four-phonon scattering, whose calculated rates are unsure once they are so high, the mean width would be 7.2%. The fitted force constants give no imaginary phonon.", "The solution itself came to 1.80 W/(m K), as a mean over directions. That and the figures below may be far off, and count as no values. In our tests, crystals that were too anharmonic mostly came out at 0.4 to 0.9 times their measured conductivities, but CuI at 4 times. The force constants were fitted to the forces in 100 randomly displaced supercells, with Born charges found by perturbation theory with r²SCAN.", "By direction, the solution came to 2.23 W/(m K) along a, 1.39 along b and 1.61 along c, and its principal values are 1.39, 1.61 and 2.39. The lowest lies along b.", "The heat capacity is 3.01 MJ/(m³ K). In displacements as large as classical thermal motion's, the cubic forces are 28% of the harmonic ones. The strongest bonds set that figure, which says little of a loosely held atom. Over all the modes, most of which carry little heat, the phonons' widths are on average 11.0% of their frequencies, and would be 7.2% without four-phonon scattering. Four-phonon collisions make 30% of the scattering of those that carry the heat.", "Half of the heat is carried by phonons below 64 cm⁻¹, and nine tenths below 345, in a spectrum that reaches 674. Half is carried by free paths of over 3.3 nm, in modes that hold 1.1% of the heat capacity. Half is carried by phonons that are faster than 2.8 km/s, and half by those that live longer than 1.0 ps. These medians follow whichever modes still carry the heat, so more scattering can raise them.", "By frequency, in steps of 50 cm⁻¹ from zero, the shares of the heat are 40, 28, 11, 3, 5, 2, 1, 3 and 2%, with 4% above 450. By branch, counted from the lowest at each wavevector, the first 6 carry 23, 27, 10, 5, 4 and 2%, and the other 36 together 28%.", "These are the 8 modes with the largest shares of the heat on this mesh of 490 wavevectors, each with its number of equivalent wavevectors, its frequency, speed and lifetime, and their joint share: branch 2 at q = (0, 0, 1/7), ×2, 28 cm⁻¹, 6.3 km/s, 7.8 ps, 4.5%; branch 2 at q = (0, 1/7, 1/7), ×4, 33 cm⁻¹, 4.8 km/s, 5.5 ps, 3.3%; branch 2 at q = (1/5, 1/7, −1/7), ×4, 46 cm⁻¹, 5.7 km/s, 2.8 ps, 2.5%; branch 2 at q = (1/5, 1/7, 0), ×4, 48 cm⁻¹, 4.9 km/s, 2.8 ps, 1.9%; branch 3 at q = (0, 0, 1/7), ×2, 42 cm⁻¹, 5.8 km/s, 3.3 ps, 1.6%; branch 1 at q = (1/5, 0, 0), ×2, 19 cm⁻¹, 2.1 km/s, 21 ps, 1.6%; branch 1 at q = (1/5, 1/7, −2/7), ×4, 38 cm⁻¹, 3.9 km/s, 4.5 ps, 1.6%; branch 3 at q = (0, 1/7, 0), ×2, 46 cm⁻¹, 5.9 km/s, 2.7 ps, 1.5%. The modes nearest Γ also stand for the longer waves that the mesh misses, so their shares, and those of the lowest frequencies, depend on the mesh. The four-phonon rates are sampled at random, so the lifetime and share of a mode that is scattered mostly that way can be far off.", "It would be 31% higher without four-phonon scattering, the same with one isotope of each element, and 1% lower by relaxation times, which treat every collision as resisting the flow. Tunnelling between modes gives 41% of it, or 0.73 W/(m K), which is left out of the shares of the heat above. Our own correction for the longest sound waves, which phono3py's mesh samples poorly, gives 7% of the conductivity. In grains of 100 nm, whose walls scatter every phonon, it is 1.70 W/(m K), or 94% as much. That includes 0.74 W/(m K) of tunnelling, which was calculated again with the walls' scattering added to the modes' widths. Of the heat in those grains, tunnelling aside, half is carried below 71 cm⁻¹ and nine tenths below 359, and the lowest three branches carry 57%. With tunnelling, the conductivity within such a grain is 2.08 W/(m K) along a, 1.33 along b and 1.56 along c. Tunnelling isn't calculated again for the mean values without four-phonon scattering and with one isotope of each element, but is held at 0.73 W/(m K).", "By the fitted force constants, the lowest optical mode at Γ is 51 cm⁻¹, with 99% of its kinetic energy on F (55% on F3 and 42% on F2); and the lowest mode of the waves that double the cell, at q = (1/2, 1/2, 0), is 42 cm⁻¹, with 99% of its kinetic energy on F (57% on F3 and 21% on F2). A mode can be low because its atoms are heavy, so these shares needn't show which atom is held most loosely.", "At 600 K its phonons are strongly damped. Heat then also shifts their frequencies, which is left out, and can change the value by a third or more.", "A separate calculation of its harmonic spectrum, by frozen waves, found no imaginary mode at its own wavevectors."]}, "run_times": {"this_property": ["Drawing of randomly displaced supercells: 2 s on 4 vCPUs (AMD EPYC).", "r²SCAN single point, 34 runs: from 10 s (42 atoms, 4 k-points) to 23 s (42 atoms, 12 k-points) on 4 vCPUs (AMD EPYC), summing to 9.2 min.", "r²SCAN single point, 70 runs: from 5 s to 25 s (both of those: 70 atoms, 4 k-points) on 16 vCPUs, summing to 11 min.", "r²SCAN DFPT permittivity and Born charges with their ground state (14 atoms, 60 k-points, further k-points of its own for the field's response): 13 s on 16 vCPUs (AMD EPYC).", "phono3py and FourPhonon, phonon Boltzmann transport with three-phonon scattering and randomly sampled four-phonon processes, after a fit of force constants to given forces (14 atoms, 490 three-phonon q-points): 5.0 min on 16 vCPUs (Intel Xeon).", "Together these used 5.0 vCPU-hours."]}}